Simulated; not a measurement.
{"formula": "Rb6AgF12", "space_group": "R-3", "property": "magnetic ground state among collinear orders", "method": {"name": "r²SCAN", "program": "dft", "known_error": "On insulators without a U in our tests, it told rightly whether a magnet has a net moment or is an antiferromagnet in 124 of 135, missed measured ordered moments by 0.4 μB on average, and gave an order to 9 of 22 that really have none. Its competing phases and elements may have used any of our builds. Put on one zero, their energies agreed within 0.13 meV per atom in nine of ten, but about one magnetic run in fifty ended in another state."}, "notes": ["The moments are spins alone, and a site's is that within a sphere whose radius is about 0.4 of its atom's shortest bond.", "A label such as F1 counts that element's sites, in the structure's order."], "caution": "Some of these results are doubtful; see the notes after them.", "values": {"magnetic_order": "ferrimagnetic", "kind_of_order_is_decided_in_this_method": false, "net_moment_μB_per_formula_unit": 1.0, "magnetisation_T": 0.028, "site_moments_μB": {"Ag": -0.96, "F1": -0.17, "F2": 0.48}, "list_of_orders": [{"order": "parallel spins on Ag (a net 1.0 μB per formula unit), with some smaller moments reversed", "energy_meV_per_magnetic_atom": 0}, {"order": "spins opposed in 1/3 of the Ag–Ag pairs at 7.55 Å, with other directions of the spins on F (a net 3.0 μB per formula unit)", "energy_meV_per_magnetic_atom": 1.3}, {"order": "spins opposed in 2/3 of the Ag–Ag pairs at 7.55 Å, with other directions of the spins on F (a net 3.0 μB per formula unit)", "energy_meV_per_magnetic_atom": 1.3}, {"order": "spins opposed in all of the Ag–Ag pairs at 7.55 Å, with other directions of the spins on F (a net 3.0 μB per formula unit)", "energy_meV_per_magnetic_atom": 1.3}]}, "structure": {"cell": {"a": 11.495, "c": 10.786}, "sites": [["Rb", "18f", 0.0585, 0.4881, 0.3252], ["Ag", "3a", 0, 0, 0], ["F", "18f", 0.0339, 0.167, 0.8946], ["F", "18f", 0.0622, 0.4922, 0.0578]], "relaxed_in": "r²SCAN", "starting_structure": "a calculated one from the Alexandria database"}, "ground_state": {"method": "r²SCAN", "program": "dft", "energy_above_hull_meV_per_atom": 65}, "notes_on_the_results": {"notes": ["By their coarse meshes of k-points, the list's energies can be several meV off.", "The magnetic order is undecided, since the lowest states are too close to rank with confidence. One of them has a net moment of 3.0 μB per formula unit, and the values are for another. The largest moments, on Ag, are outweighed by an opposed spin that is spread over the other atoms and between them.", "This is the lowest state found from 21 collinear starts. The list's distances and energies, per Ag, are from rougher runs with fewer k-points, on one structure close to the final one. In the rougher runs, an opposed order at +1.8 meV per Ag has a gap in r²SCAN that is 0.08 eV wider than parallel spins'. In the list, each spin on F was started as it lies to its nearest metal spin in this state, unless it has other directions. The list leaves out further states, from +1.6 up.", "Without a U, the gap in r²SCAN of a compound with moments on an open d shell can be several times too narrow."]}}